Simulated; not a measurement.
{"formula": "Rb2Cu2TiS4", "space_group": "P4_2/mcm", "property": "point defect", "of": {"defect": "Cu on Ti's site"}, "method": {"name": "HSE06 supercell at one k-point, with the atoms held where r²SCAN left them after a search in PBEsol, and corrected for its size", "program": "VASP 6.6.1, with our DFT code for the band gap and the permittivities, and pydefect 0.10.1 for the correction"}, "notes": ["Charges from +3 to −3 were calculated, in a supercell of 72 atoms whose images lie 11.2 Å apart. There, at one mean-value k-point, away from Γ, VASP relaxed 22 defect structures with PBEsol, and then, with r²SCAN, the best at each charge that the defect held. A relaxation stops, often at its first step in the second functional, once it is predicted to gain under 4 meV more in the first or 8 meV in the second, and that gain is counted. One that runs out of steps may have up to 50 meV left. The size correction (after Kumagai and Oba) uses a static permittivity of 7.1 to 8.1 by axis.", "Where Cu has a partly filled d or f shell, its levels are less sure, since its structures and spins come from semilocal functionals, and a hybrid too can misplace such a shell.", "Each charge's spin was chosen at a k-point that splits degenerate levels, and in PBEsol unless another came close there, so a higher one may be the true one. Only the nearest neighbours are listed, so longer bonds may be left out.", "The remaining notes are on the crystal's structure and ground state.", "r²SCAN puts Cu's and Ag's filled d levels too high, so such a compound's gap is typically 0.6 to 1.1 eV too narrow, and can close."], "caution": "Some of these results are doubtful; see the notes after them.", "values": {"host_band_gap_eV": 2.64, "stable_charges": [0, -1, -2], "transition_levels": [{"charges": "0/-1", "above_valence_band_eV": 0.79, "below_conduction_band_eV": 1.85}, {"charges": "-1/-2", "above_valence_band_eV": 1.61, "below_conduction_band_eV": 1.02}]}, "structure": {"cell": {"a": 5.591, "c": 13.294}, "sites": [["Rb", "4i", 0.2611, 0.2611, 0], ["Cu", "4e", 0, 0.5, 0.25], ["Ti", "2b", 0, 0, 0.25], ["S", "8o", 0.2387, 0.2387, 0.3454]], "relaxed_in": "r²SCAN", "starting_structure": "a measured one from the Crystallography Open Database"}, "ground_state": {"method": "r²SCAN", "program": "our DFT code", "energy_above_hull_meV_per_atom": 0, "magnetic_order": "none"}, "notes_on_the_results": {"notes": ["VASP then ran HSE06 on six of the defect's structures and on the perfect cell, with the atoms held. Those are the states that were stable in r²SCAN or might become so, with any other spin that lay lowest in PBEsol but that neither of the two could hold, and the hybrid hasn't tested any other charge. The valence-band top is the perfect cell's highest level, moved by r²SCAN's step from its k-point to the true top, and the gap of 2.6 eV is HSE06's by our DFT code.", "As the Fermi level rises through the gap, the defect's charge goes from 0 to −1, then −2. (0/−1) lies 0.79 eV above the valence-band top and 1.85 eV below the conduction-band bottom. (−1/−2) lies 1.61 eV above the valence-band top and 1.02 eV below the conduction-band bottom. No positive state was found to be stable in the gap (though the crossing (+1/0) lies only 0.40 eV inside the valence band).", "Counting from the valence-band top, the study from r²SCAN's energies, in the same gap, has (+1/0) at 0.27 eV; (0/−1) at 1.18 eV; (−1/−2) at 2.01 eV.", "At a charge of −2, with one unpaired electron and 38% of the atoms' spin on one Cu, it has 4 S at 2.33 to 2.39 Å and 4 Cu at 2.74 Å, where Ti had 4 S at 2.27 Å and 4 Cu at 2.80 Å. At a charge of −1, with two unpaired electrons and 69% of the atoms' spin on one Cu and four S, it has 4 S at 2.30 Å and 4 Cu at 2.73 to 2.75 Å, where Ti had 4 S at 2.27 Å and 4 Cu at 2.80 Å. At a charge of 0, with three unpaired electrons and 83% of the atoms' spin on four Cu and four S, it has 4 S at 2.28 Å and 4 Cu at 2.75 Å, where Ti had 4 S at 2.27 Å and 4 Cu at 2.80 Å.", "HSE06 often makes so wide a gap too narrow, by a few tenths of an eV or, in the widest, by over 2 eV, so levels may lie further from one edge or both than is given, and one just inside the true gap may be missed."], "on_the_method": {"known_error": "This sort of defect wasn't checked systematically, but donors' levels deeper than 0.1 eV were 0.3 eV from measured ones on average, and anion vacancies' 0.5 eV."}}, "run_times": {"this_property": ["Our DFT code, r²SCAN single point (18 atoms, 32 k-points): 9 s on 4 vCPUs (AMD EPYC).", "Our DFT code, HSE06 single point with band energies (18 atoms, 32 k-points, bands at 1 k-point): 68 s on 16 vCPUs (Intel Xeon).", "Our DFT code, r²SCAN single point with band energies (18 atoms, 64 k-points, bands at 4 k-points): 28 s on 4 vCPUs (Intel Xeon).", "Our DFT code, r²SCAN DFPT Γ-point phonons, permittivity and Born charges with their ground state (18 atoms, 32 k-points, further k-points of its own for the field's response): 53 s on 16 vCPUs (Intel Xeon).", "pydefect, finite-size charge corrections, 36 runs: 1 to 5 s each on 4 vCPUs (AMD EPYC), summing to 91 s.", "Its runs, timed or not, include those on the perfect crystal, and the semilocal search for the defect's structures."]}}